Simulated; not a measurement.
{"formula": "InSbSe", "space_group": "Pm", "property": "point defect", "of": {"defect": "F on Se's site", "site": ["Se", "1b", 0.0806, 0.5, 0.8069]}, "method": {"name": "r²SCAN+rVV10 supercell at one k-point, searched from several starting structures in PBEsol, corrected for its size, and set against HSE06's band edges", "program": "VASP 6.6.1, with our DFT code for the band edges and the permittivity, and pydefect 0.10.1 for the correction", "known_error": "Twenty donors' levels were 0.15 eV from measured ones on average, but the seven deeper than 0.1 eV were 0.4 off and the worst 1.4; formation energies were 0.5 eV off for Schottky and Frenkel pairs, nearly all in halides, and a like calculation of neutral oxygen vacancies was 0.8 eV off."}, "notes": ["Charges from +1 to −1 were calculated, in a supercell of 48 atoms whose images lie 11.8 Å apart. There, at one mean-value k-point, away from Γ, VASP relaxed eleven defect structures with PBEsol, and then, with r²SCAN+rVV10, the best at each charge that the defect held. A relaxation stops, often at its first step in the second functional, once it is predicted to gain under 4 meV more in the first or 8 meV in the second, and that gain is counted. One that runs out of steps may have up to 50 meV left. The size correction (after Kumagai and Oba) uses a static permittivity of 8.3 to 11.6 by axis. Of two sites it is on the one that is lowest at a charge of +1, by 0.07 eV in PBEsol. Its other charges were started only there, and on another site its levels may differ.", "F₂ is taken as no richer than at 1000 K and 1 bar, and all else is at 0 K.", "Only the nearest neighbours are listed, so longer bonds may be left out.", "The remaining notes are on the crystal's structure and ground state.", "Without spin–orbit coupling, a narrow gap in r²SCAN+rVV10 of a compound of Sb, Te, Hg or Tl can be too wide as well as too narrow."], "values": {"host_band_gap_eV": 1.36, "stable_charges": [1, -1], "transition_levels": [{"charges": "+1/-1", "above_valence_band_eV": 0.86, "below_conduction_band_eV": 0.5}], "formation_energy_with_fermi_level_at_valence_band_top_eV": {"+1": 0.6, "0": 1.61, "-1": 2.32}, "formation_energy_with_fermi_level_in_mid_gap_eV": 1.28, "growth_for_these_energies": {"favours_the_defect": "most", "chemical_potentials_from_elements_at_0_K_eV": {"F": -3.64, "Se": -0.91}, "in_equilibrium_with": ["the phases into which the crystal would decompose, in its place", "elemental Sb", "solid InSe from the Materials Project", "solid InF₃ from the Materials Project", "solid InSb from the Materials Project"]}, "capture_of_a_carrier": {"charge_before": -1, "captures": "hole", "zero_phonon_line_eV": 0.7, "relaxation_energy_eV": 0.36, "mean_phonon_energy_meV": 14, "huang_rhys_factor": 25.5, "classical_barrier_to_nonradiative_capture_eV": 0.08, "emission_peak_if_radiative_eV": 0.35, "emission_width_at_300_K_eV": 0.32}}, "structure": {"cell": {"a": 6.799, "b": 4.072, "c": 7.56, "beta": 106.9}, "sites": [["In", "1a", 0, 0, 0], ["In", "1b", 0.4662, 0.5, 0.0224], ["Sb", "1a", 0.2002, 0, 0.3854], ["Sb", "1b", 0.4986, 0.5, 0.401], ["Se", "1a", 0.5966, 0, 0.864], ["Se", "1b", 0.0806, 0.5, 0.8069]], "relaxed_in": "r²SCAN+rVV10", "starting_structure": "a calculated one from the Alexandria database"}, "ground_state": {"method": "r²SCAN+rVV10", "program": "our DFT code", "energy_above_hull_meV_per_atom": 29, "magnetic_order": "none"}, "notes_on_the_results": {"notes": ["Aligned by the mean electrostatic potential, HSE06's valence-band top lies 0.15 eV below r²SCAN+rVV10's, and its conduction-band bottom 0.16 eV above r²SCAN+rVV10's, whose gap is 1.05 eV with the supercell's settings. These values leave out spin–orbit coupling, which narrows the ground state's gap by 0.03 eV. Unless it is said below, a deep level stays put while those edges move, so its depth changes by that edge's shift.", "The level (+1/−1) takes more than one electron at once (negative U), and there the charge 0 lies 0.15 eV higher.", "At a charge of +1, it has 3 In at 2.35 Å, where Se had 3 In at 2.65 Å, and lies 1.0 Å off the site. At a charge of −1, it has 2 In at 2.17 to 2.26 Å, where Se had 3 In at 2.65 Å (of which 1 In is now 3.21 Å away), and lies 1.0 Å off the site.", "These energies put the crystal 29 meV per atom above its competing phases of other formulas, which is within the functional's error, so it is taken as level with them, which narrows the chemical potentials' range or fixes them.", "At a charge of −1 the defect can capture a hole from the valence-band top, which frees 0.70 eV. The atoms then move, by 10.7 amu^½ Å in mass-weighted distance, and give 0.36 eV to phonons, so the emission peaks at 0.35 eV. Of that relaxation, 0.04 eV is the correction for the cell's size, mostly for the ions' polarisation beyond it. The motion and its forces are only those within the cell. By the forces that set off that motion, the phonons' mean energy is 14 meV, and so the Huang–Rhys factor is 25. That makes the band 0.17 eV wide at half its height in the cold, and 0.32 eV at 300 K. The two states' parabolas cross 0.08 eV up, which is the classical barrier to capture without light. Any error in HSE06's gap passes into these energies. This capture is at the level (0/−1), 0.70 eV above the valence-band top and 0.65 eV below the conduction-band bottom. That isn't among the levels above, since the state at a charge of 0 misses being stable by 0.15 eV where it comes nearest. In that state, with one unpaired electron and 52% of the atoms' spin on two In, two Sb and one Se, it has 3 In at 2.26 to 2.39 Å, where Se had 3 In at 2.65 Å, and lies 0.8 Å off the site. Stiff modes rule the phonons' mean energy, so the Huang–Rhys factor is a lower bound. In our tests in GaN, this method's emission peaks were 0.15 to 0.9 eV too low."]}, "run_times": {"this_property": ["Our DFT code, r²SCAN single point, 2 runs (6 atoms): 9 s (50 k-points) and 12 s (200 k-points) on 4 vCPUs (AMD EPYC).", "Our DFT code, r²SCAN single point with band energies, 3 runs (6 atoms): from 7 s (96 k-points, bands at 4 k-points) to 22 s (50 k-points, bands at 103 k-points) on 4 vCPUs (AMD EPYC), summing to 37 s.", "Our DFT code, HSE06 single point with band energies (6 atoms, 80 k-points, bands at 5 k-points): 2.5 min on 16 vCPUs (Intel Xeon).", "Our DFT code, r²SCAN DFPT Γ-point phonons, permittivity and Born charges with their ground state (6 atoms, 120 k-points, further k-points of its own for the field's response): 2.1 min on 16 vCPUs (AMD EPYC).", "pydefect, finite-size charge corrections, 11 runs: 2 to 3 s each on 4 vCPUs (Intel Xeon), summing to 23 s.", "Its runs, timed or not, include those on the perfect crystal, and any on an element, but not those behind its hull of competing phases."]}}